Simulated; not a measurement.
{"formula": "PtS2", "space_group": "R-3m", "property": "electronic permittivity and Born charges", "method": {"name": "HSE06 perturbation theory, with the ions held, on the structure from r²SCAN+rVV10", "program": "dft", "known_error": "In our tests of HSE06 on 19 crystals without moments, the electronic permittivity was typically 2% from the measured one, and at worst 35% too low."}, "notes": ["The indices and the reflectance, at normal incidence, hold well below the gap and above the vibrations, and the polarisability is by Clausius and Mossotti's relation. A single permittivity is a mean over directions, and the single index and the reflectance follow from the mean electronic permittivity. The principal indices are listed lowest first, and the birefringence is their spread.", "Tensors have x along a and y in the plane of a and b, and a Born tensor is that of the atom at its site's listed position, with a row for each direction of the field.", "The structure's stability wasn't tested in HSE06.", "The values leave out spin–orbit coupling.", "The remaining notes are on the crystal's structure and ground state.", "The gap in r²SCAN+rVV10 is typically 20 to 30% too narrow, by our tests."], "caution": "Some of these results are doubtful; see the notes after them.", "structure": {"cell": {"a": 3.529, "c": 16.569}, "sites": [["Pt", "3a", 0, 0, 0], ["S", "6c", 0, 0, 0.2583]], "relaxed_in": "r²SCAN+rVV10", "starting_structure": "a calculated one from the Open Quantum Materials Database"}, "values": {"electronic_permittivity": 10.3, "refractive_index": 3.21, "principal_refractive_indices": [2.309, 3.576, 3.576], "birefringence": 1.267, "reflectance_below_the_gap": 0.276, "electronic_polarisability_Å3_per_formula_unit": 10.8, "electronic_permittivity_tensor": [[12.8, 0, 0], [0, 12.8, 0], [0, 0, 5.33]], "born_charges_e": [{"site": "Pt", "mean": 1.95, "tensor": [[2.94, 0, 0], [0, 2.94, 0], [0, 0, -0.01]]}, {"site": "S", "mean": -0.98, "tensor": [[-1.47, 0, 0], [0, -1.47, 0], [0, 0, 0.01]]}]}, "ground_state": {"method": "r²SCAN+rVV10", "program": "dft", "energy_above_hull_meV_per_atom": 9, "magnetic_order": "none"}, "notes_on_the_results": {"notes": ["Where the gap without exact exchange is narrow or closed, as it is here, HSE06's electronic permittivity can be far off.", "The remaining notes are on the crystal's structure and ground state.", "The crystal lies 9 meV per atom above another structure of this formula, a measured one (COD 1541044) in space group P-3m1."]}, "run_times": {"this_property": ["HSE06 single point (3 atoms, 196 k-points): 7 s on 16 vCPUs (AMD EPYC).", "HSE06 DFPT permittivity and Born charges with their ground state (3 atoms, 196 k-points, further k-points of its own for the field's response): 23 s on 16 vCPUs (AMD EPYC).", "Together these used 8.0 vCPU-minutes."]}}